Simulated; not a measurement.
{"formula": "YIr2CuB", "space_group": "P4/mmm", "property": "optical response and colour of a metal", "method": {"name": "r²SCAN", "program": "dft", "known_error": "In our tests on 21 metals, its reflectance near 633 nm missed the measured one by 4 percentage points in the median, but by 19 to 28 in copper, TiN and AuAl₂, and in an earlier test by 38 in VN."}, "notes": ["The spectrum is that of independent particles, without local fields or spin–orbit coupling. The free electrons' damping isn't calculated, but taken as 0.1 eV. The transitions between bands are smeared by 0.1 eV, and their lifetimes, which would smooth peaks and dips, are left out.", "A reflectance is a flat surface's at normal incidence, and the colour is that of its mirror reflection in daylight. They and ε are means over polarisations. The film is free-standing and has that mean ε, and the sunlight is AM1.5G. The sphere is far smaller than the wavelength, and a value for a range is a mean over photon energy.", "r²SCAN puts the filled d bands of Cu too high, so any transitions from them begin too low, in a true metal by some tenths of an eV.", "The lowest plasmon is taken as the first energy at which ε₁ rises through zero with an ε₂ under 2, or under 5 if that zero is sharp. The strongest peak of energy loss can lie far higher. Over 8 eV ε₁ often grazes zero, so the plasmon can be many eV wide, and another zero could have counted. Its energy hasn't been tested against measurement."], "values": {"unscreened_plasma_energy_of_free_electrons_eV": 3.85, "least_unscreened_plasma_energy_over_polarisations_eV": 3.28, "polarisation_of_plasmon_and_onset": "along c", "lowest_plasmon_eV": 14.45, "interband_onset_eV": null, "reflectance_percent": {"450 nm": 48, "550 nm": 49, "633 nm": 48, "650 nm": 48}, "permittivity_at_633_nm": {"ε1": 12, "ε2": 20}, "interband_ε2": {"0.5 eV": 11, "0.75 eV": 8.4, "1 eV": 7.0, "1.25 eV": 12, "1.5 eV": 21, "2 eV": 20, "3 eV": 19, "5 eV": 9.2}, "colour_CIELAB": {"L*": 76, "a*": 0, "b*": 1, "C*": 1}, "sunlight_absorbed_by_an_opaque_piece_percent": 51, "daylight_through_a_10_nm_film_percent": 23, "width_of_hyperbolic_range_eV": 0.0, "absorption_of_a_small_sphere_in_water_um2_per_um3": {"400 to 700 nm": 11, "700 to 1350 nm": 4.5}, "mean_interband_ε2_from_800_to_2500_nm": 11}, "structure": {"cell": {"a": 4.186, "c": 4.168}, "sites": [["Y", "1a", 0, 0, 0], ["Ir", "2e", 0, 0.5, 0.5], ["Cu", "1c", 0.5, 0.5, 0], ["B", "1d", 0.5, 0.5, 0.5]], "relaxed_in": "r²SCAN", "starting_structure": "a calculated one from the Alexandria database"}, "ground_state": {"method": "r²SCAN", "program": "dft", "energy_above_hull_meV_per_atom": 106, "magnetic_order": "none"}, "notes_on_the_results": {"notes": ["The free electrons' plasma energy is 3.85 eV (3.3 across c and 4.8 along c). The plasmon is given for light polarised along c, where the crystal conducts best. That polarisation's ε₁ first rises through zero at 1.11 eV, but with an ε₂ of 9.7 that is too damped to count as a plasmon. The lowest zero that is sharp, or has little loss, is the plasmon at 14.45 eV.", "Up to 8 eV, the mean ε₂ of the transitions between bands has a local peak of 23 at 1.6 eV. For light polarised along c, the ε₂ of the transitions between bands is already over 1 at 0.3 eV, the lowest energy that is looked at, so no onset is given. A clear window, in which it stays under 1 just above the plasmon, is looked for only where the plasmon lies under 5 eV.", "At 633 nm, depending on the polarisation, it reflects 49% across c and 46% along c, a contrast of 3 points.", "The absorption of a small sphere of it in water has no strong, clear peak between 0.5 and 5 eV, but rises to 40 μm² per μm³ by 5 eV. The sphere's plasmon needs ε₁ near −3.5 and a small ε₂.", "From 5.53 eV to 6.85 eV, ε₁ is negative for one polarisation and positive for another, and that is the widest of several such stretches. But to count as hyperbolic it has to be larger in size than ε₂ in both, and no such range is 0.05 eV wide. Within that stretch it comes nearest at 6.46 eV, where ε is −0.93 + 7.2i across c and 1.1 + 8.6i along c."]}, "run_times": {"this_property": ["r²SCAN single point with independent-particle optics (5 atoms, 864 k-points, 73 bands, k·p interpolation between the k-points): 35 s on 4 vCPUs (AMD EPYC)."]}}